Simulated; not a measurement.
{"formula": "CaNi2Ga2", "space_group": "P4/nmm", "property": "optical response and colour of a metal", "method": {"name": "r²SCAN", "program": "dft", "known_error": "In our tests on 21 metals, its reflectance near 633 nm missed the measured one by 4 percentage points in the median, but by 19 to 28 in copper, TiN and AuAl₂, and in an earlier test by 38 in VN."}, "notes": ["The spectrum is that of independent particles, without local fields or spin–orbit coupling. The free electrons' damping isn't calculated, but taken as 0.1 eV. The transitions between bands are smeared by 0.1 eV, and their lifetimes, which would smooth peaks and dips, are left out.", "A reflectance is a flat surface's at normal incidence, and the colour is that of its mirror reflection in daylight. They and ε are means over polarisations. The film is free-standing and has that mean ε, and the sunlight is AM1.5G. The sphere is far smaller than the wavelength, and a value for a range is a mean over photon energy.", "The lowest plasmon is taken as the first energy at which ε₁ rises through zero with an ε₂ under 2, or under 5 if that zero is sharp. The strongest peak of energy loss can lie far higher. Over 8 eV ε₁ often grazes zero, so the plasmon can be many eV wide, and another zero could have counted. Its energy hasn't been tested against measurement."], "values": {"unscreened_plasma_energy_of_free_electrons_eV": 4.76, "least_unscreened_plasma_energy_over_polarisations_eV": 3.74, "polarisation_of_plasmon_and_onset": "across c", "lowest_plasmon_eV": 13.52, "interband_onset_eV": null, "reflectance_percent": {"450 nm": 54, "550 nm": 63, "633 nm": 66, "650 nm": 66}, "permittivity_at_633_nm": {"ε1": -10, "ε2": 15}, "interband_ε2": {"0.5 eV": 115, "0.75 eV": 58, "1 eV": 32, "1.25 eV": 23, "1.5 eV": 17, "2 eV": 14, "3 eV": 7.8, "5 eV": 5.0}, "plasmonic_quality_−ε1/ε2_at_633_nm": 0.7, "colour_CIELAB": {"L*": 83, "a*": -1, "b*": 8, "C*": 8}, "sunlight_absorbed_by_an_opaque_piece_percent": 31, "daylight_through_a_10_nm_film_percent": 32, "width_of_hyperbolic_range_eV": 0.0, "absorption_of_a_small_sphere_in_water_um2_per_um3": {"400 to 700 nm": 25, "700 to 1350 nm": 4.8}, "mean_interband_ε2_from_800_to_2500_nm": 43}, "structure": {"origin_choice": 2, "cell": {"a": 4.153, "c": 9.519}, "sites": [["Ca", "2c", 0.25, 0.25, 0.2439], ["Ni", "2a", 0.75, 0.25, 0], ["Ni", "2c", 0.25, 0.25, 0.6289], ["Ga", "2b", 0.75, 0.25, 0.5], ["Ga", "2c", 0.25, 0.25, 0.8781]], "relaxed_in": "r²SCAN", "starting_structure": "a calculated one from the Alexandria database"}, "ground_state": {"method": "r²SCAN", "program": "dft", "energy_above_hull_meV_per_atom": 50, "magnetic_order": "none"}, "notes_on_the_results": {"notes": ["The free electrons' plasma energy is 4.76 eV (5.2 across c and 3.7 along c). The plasmon is given for light polarised across c, where the crystal conducts best. That polarisation's ε₁ first rises through zero at 5.88 eV, but with an ε₂ of 4.8 that is too damped to count as a plasmon. With such a loss a zero counts only if its width is under a fifth of its energy, and this one's width is more than that energy. The lowest zero that is sharp, or has little loss, is the plasmon at 13.52 eV.", "For light polarised across c, the ε₂ of the transitions between bands is already over 1 at 0.3 eV, the lowest energy that is looked at, so no onset is given. A clear window, in which it stays under 1 just above the plasmon, is looked for only where the plasmon lies under 5 eV.", "At 633 nm, depending on the polarisation, it reflects 64% across c and 71% along c, a contrast of 7 points.", "The absorption of a small sphere of it in water has no strong, clear peak between 0.5 and 5 eV, but rises to 84 μm² per μm³ by 5 eV. The sphere's plasmon needs ε₁ near −3.5 and a small ε₂.", "From 6.50 eV to 6.83 eV, ε₁ is negative for one polarisation and positive for another, and that is the widest of several such stretches. But to count as hyperbolic it has to be larger in size than ε₂ in both, and no such range is 0.05 eV wide. Within that stretch it comes nearest at 6.60 eV, where ε is 0.13 + 4.8i across c and −0.52 + 4.8i along c."]}, "run_times": {"this_property": ["r²SCAN single point with independent-particle optics (10 atoms, 384 k-points, 192-point k-mesh for the optics, 156 bands, k·p interpolation between the k-points): 99 s on 4 vCPUs (AMD EPYC)."]}}